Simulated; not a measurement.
{"material": "amorphous Sn₆₃Al₃₇ oxide", "family": "amorphous oxide semiconductors", "design": {"base": "Sn", "second": "Al", "second_percent": 37, "third": null, "third_percent": 0, "fourth": null, "fourth_percent": 0}, "nominal_atomic_percent": {"Al": 13.14, "O": 64.48, "Sn": 22.38}, "method": "One cell of this glass, which learned potentials quenched from the melt and DFT then relaxed. One cell's values scatter about the glass's. Springs kept the hot anions from pairing. So fast a quench leaves more disorder than a real glass has, and the composition may really crystallise or unmix. VASP then calculated the cells in r²SCAN+rVV10 at one k-point, without spin. A cell counts as relaxed if no force is over 0.15 eV/Å. A learned potential proposes how the ions follow a strain or a field, and directions in which it slides are pinned. That can leave one cell's modulus a fifth too high. The moduli are Voigt's averages, an upper bound. Neighbours are counted within 1.32 times the cation's usual distance to its three nearest anions, and their means are over the cations. The mean bond length averages each kind of bond's median. The formation energy is from the elements' crystals and molecules, whose runs had their own cutoff and k-meshes, with no correction. The electrons' responses are plain r²SCAN's. The spectrum is of independent electrons on a finer mesh, with the empty bands raised by HSE06's shift. Tauc's line is fitted where α is 30,000 to 200,000 per cm, and no gap is given where it ends well below the cells' lowest transitions. The index is at 633 nm, from ε∞ in a finite field, with that spectrum's dispersion.", "check_against_measurements": {"summary": "Against measurements on dense films and bulk glasses of oxides and oxynitrides, this method's mean error, and its root-mean-square error in a change, were: density 1% low and 5% (45 cases); Young's modulus 18% low and 21% (29 cases); index 1% high and 3% (34 cases); dielectric constant κ 3% low and 37% (76 cases); Tauc gap 13% low and 23% (31 cases, and 1 with no value). Over amorphous materials of all sorts, they were 1% high and 2% for 50 bond lengths, and 1% high and 13% for 53 coordination numbers. No formation energy or thermal conductivity was compared.", "properties": {"density": {"bar": "met", "least_change_taken_as_resolved": "12%"}, "Young's modulus": {"bar": "missed, with an error in a change of 21% (23% among films), against a bar of 11% and 64% for predicting no change", "least_change_taken_as_resolved": "26%"}, "refractive index": {"bar": "missed, with an error in a change of 4.1% among films, against a bar of 3.5% and 19% for predicting no change", "least_change_taken_as_resolved": "7%"}, "dielectric constant κ": {"bar": "missed, with an error in a change of 37% (45% among films), against a bar of 15% and 90% for predicting no change", "least_change_taken_as_resolved": "57%"}, "mean bond length": {"bar": "missed, with an error in a change of 2.7% among films, against a bar of 2% and 22% for predicting no change", "least_change_taken_as_resolved": "4%"}, "mean coordination number": {"bar": "missed, with an error in a change of 13% (15% among films), against a bar of 10% and 69% for predicting no change", "least_change_taken_as_resolved": "17%"}}}, "atoms_in_the_cell": {"Al": 12, "O": 62, "Sn": 22}, "density_g_per_cm3": 5.714, "youngs_modulus_gpa": 146.139, "mean_coordination": 5.5, "mean_bond_length_angstrom": 1.996, "formation_energy_ev_per_atom": -2.196, "static_dielectric_constant": 12.568, "refractive_index": 1.96, "tauc_gap_ev": 2.898, "bulk_modulus_gpa": 116.937, "shear_modulus_gpa": 56.568, "electronic_dielectric_constant": 3.696, "hse06_gap_between_levels_at_gamma_ev": 2.372, "failures": [], "structure_from_the_learned_potential": {"cubic_cell_side_angstrom": 10.46, "positions_angstrom": {"Al": [[2.337, 9.734, 7.638], [6.544, 10.429, 6.948], [8.106, 9.538, 9.474], [9.496, 5.945, 3.523], [4.904, 5.631, 5.222], [7.813, 4.798, 1.496], [8.741, 6.273, 9.342], [5.155, 6.396, 1.817], [8.175, 8.872, 4.724], [9.736, 9.988, 6.996], [0.381, 4.304, 1.501], [5.75, 10.018, 2.922]], "O": [[6.708, 6.154, 5.538], [4.236, 2.409, 1.25], [5.37, 10.354, 1.24], [3.002, 5.751, 9.435], [2.001, 7.789, 2.571], [0.615, 5.286, 2.963], [8.71, 1.343, 3.18], [9.305, 7.691, 3.909], [8.172, 0.601, 6.956], [6.683, 9.109, 5.728], [10.216, 6.185, 8.35], [1.626, 3.698, 6.605], [4.694, 0.596, 9.245], [4.018, 7.782, 0.755], [7.696, 5.046, 10.113], [4.938, 6.738, 3.543], [2.69, 0.589, 6.454], [4.358, 7.407, 5.964], [8.89, 6.253, 1.793], [1.202, 0.322, 3.631], [3.558, 5.449, 1.495], [9.635, 10.173, 8.89], [0.193, 1.212, 0.909], [6.792, 9.306, 8.321], [8.889, 8.24, 6.581], [8.246, 4.688, 3.585], [5.796, 1.147, 3.745], [0.808, 5.412, 0.184], [6.461, 7.345, 1.21], [9.239, 3.612, 1.301], [7.278, 9.149, 3.192], [0.079, 1.165, 6.644], [7.97, 10.173, 0.651], [5.606, 6.899, 8.63], [8.579, 7.895, 9.959], [8.986, 2.956, 5.737], [4.207, 9.563, 3.905], [10.232, 5.66, 5.32], [6.032, 4.75, 1.929], [10.372, 3.109, 8.568], [1.936, 6.258, 7.123], [6.855, 2.384, 1.501], [2.46, 10.422, 1.028], [10.105, 8.99, 1.643], [9.598, 9.965, 4.98], [3.101, 5.487, 4.636], [3.57, 8.742, 8.375], [1.815, 0.416, 8.898], [0.796, 9.006, 7.242], [7.837, 6.035, 7.827], [2.434, 3.267, 9.03], [1.459, 8.256, 9.991], [7.765, 1.81, 9.573], [7.122, 3.543, 7.302], [5.356, 1.092, 6.531], [1.49, 8.075, 5.016], [5.608, 3.947, 4.648], [3.439, 2.201, 3.725], [5.223, 3.588, 9.653], [1.822, 3.285, 1.325], [0.844, 2.817, 3.842], [4.73, 5.063, 7.047]], "Sn": [[1.412, 4.506, 4.76], [2.203, 6.874, 0.733], [3.765, 6.771, 7.801], [2.061, 1.556, 2.277], [4.154, 0.834, 5.046], [8.172, 8.184, 1.557], [5.39, 2.974, 2.886], [6.84, 7.568, 7.069], [3.452, 3.95, 0.166], [4.018, 9.57, 10.395], [6.239, 4.896, 8.535], [8.721, 1.608, 1.236], [1.223, 4.86, 8.538], [0.233, 7.196, 6.569], [0.632, 9.981, 10.41], [7.508, 4.272, 5.367], [9.995, 1.51, 4.614], [1.591, 2.002, 7.676], [0.491, 8.915, 3.457], [3.307, 7.656, 4.189], [8.697, 2.356, 7.778], [5.82, 1.692, 10.398]]}}, "structure_relaxed_by_dft": {"cubic_cell_side_angstrom": 10.45, "positions_angstrom": {"Al": [[2.331, 9.715, 7.634], [6.54, 10.436, 6.941], [8.091, 9.529, 9.466], [9.486, 5.939, 3.511], [4.903, 5.623, 5.208], [7.801, 4.786, 1.491], [8.725, 6.266, 9.332], [5.147, 6.402, 1.809], [8.168, 8.865, 4.725], [9.732, 9.981, 6.991], [0.379, 4.298, 1.498], [5.746, 10.008, 2.927]], "O": [[6.706, 6.155, 5.521], [4.227, 2.399, 1.257], [5.365, 10.341, 1.245], [2.995, 5.737, 9.432], [2.003, 7.788, 2.574], [0.619, 5.29, 2.954], [8.713, 1.335, 3.179], [9.291, 7.681, 3.899], [8.172, 0.607, 6.943], [6.67, 9.117, 5.72], [10.193, 6.162, 8.335], [1.628, 3.687, 6.585], [4.688, 0.593, 9.236], [4.012, 7.758, 0.762], [7.688, 5.031, 10.099], [4.937, 6.734, 3.541], [2.707, 0.579, 6.455], [4.362, 7.404, 5.969], [8.885, 6.244, 1.782], [1.22, 0.319, 3.631], [3.551, 5.435, 1.506], [9.619, 10.166, 8.88], [0.197, 1.209, 0.913], [6.779, 9.305, 8.311], [8.87, 8.236, 6.568], [8.239, 4.678, 3.571], [5.79, 1.155, 3.736], [0.798, 5.403, 0.178], [6.453, 7.352, 1.201], [9.232, 3.606, 1.301], [7.273, 9.144, 3.193], [0.099, 1.157, 6.634], [7.962, 10.166, 0.651], [5.59, 6.89, 8.628], [8.568, 7.889, 9.946], [8.99, 2.955, 5.731], [4.207, 9.561, 3.913], [10.207, 5.646, 5.312], [6.021, 4.758, 1.925], [10.369, 3.105, 8.559], [1.923, 6.239, 7.122], [6.854, 2.396, 1.501], [2.463, 10.409, 1.025], [10.094, 8.986, 1.645], [9.596, 9.953, 4.974], [3.099, 5.49, 4.631], [3.56, 8.725, 8.376], [1.8, 0.408, 8.888], [0.79, 8.988, 7.243], [7.818, 6.041, 7.816], [2.443, 3.256, 9.02], [1.456, 8.239, 9.99], [7.754, 1.808, 9.555], [7.125, 3.55, 7.296], [5.367, 1.13, 6.526], [1.483, 8.052, 5.019], [5.618, 3.946, 4.644], [3.43, 2.226, 3.734], [5.218, 3.584, 9.654], [1.818, 3.281, 1.312], [0.833, 2.819, 3.821], [4.723, 5.049, 7.036]], "Sn": [[1.412, 4.503, 4.747], [2.191, 6.858, 0.747], [3.751, 6.752, 7.796], [2.062, 1.554, 2.269], [4.159, 0.854, 5.044], [8.165, 8.175, 1.562], [5.391, 2.981, 2.879], [6.811, 7.567, 7.054], [3.45, 3.944, 0.17], [4.02, 9.55, 10.391], [6.227, 4.886, 8.527], [8.714, 1.606, 1.236], [1.218, 4.846, 8.535], [0.222, 7.183, 6.566], [0.624, 9.966, 10.401], [7.519, 4.281, 5.365], [9.996, 1.508, 4.616], [1.61, 1.999, 7.664], [0.493, 8.909, 3.46], [3.307, 7.654, 4.191], [8.693, 2.359, 7.772], [5.816, 1.686, 10.39]]}}, "run_times": ["melt and quench on the learned potential PET-MAD-S 1.6 (with VASP's single points, to correct its pressure), 6 runs (96 to 104 atoms): 1,956 to 4,177 s each on 16 vCPUs (AMD EPYC, Intel Xeon).", "r²SCAN+rVV10 relaxation in VASP, 6 runs (96 to 104 atoms): 373 to 700 s each on 16 vCPUs (AMD EPYC, Intel Xeon).", "r²SCAN response to a field in VASP, 4 runs (96 to 104 atoms): 1,517 to 3,248 s each on 16 vCPUs (AMD EPYC).", "r²SCAN response to a field in VASP (again, by damped steps, as the Born charges had missed their sum rule) (104 atoms): 6,571 s on 16 vCPUs (AMD EPYC).", "r²SCAN+rVV10 force constants in VASP, 4 runs (96 to 104 atoms): 606 to 1,045 s each on 16 vCPUs (AMD EPYC, Intel Xeon).", "r²SCAN+rVV10 elastic constants in VASP, 6 runs (96 to 104 atoms): 1,143 to 2,423 s each on 16 vCPUs (AMD EPYC).", "HSE06 levels in VASP, 4 runs (96 to 104 atoms): 245 to 522 s each on 16 vCPUs (AMD EPYC).", "r²SCAN optical spectrum in VASP, 4 runs (96 to 104 atoms): 859 to 3,883 s each on 16 vCPUs (AMD EPYC, Intel Xeon)."]}